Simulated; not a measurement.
{"formula": "AgSbSe2", "space_group": "I4_1/amd", "property": "Bader charges", "method": {"name": "r²SCAN, with Bader's analysis of the density", "program": "our DFT code", "known_error": "In our tests on over 100 crystals, our DFT code's and VASP's mean charges of an element differed by 0.01 e in the median, and by about 0.3 e at most, in perchlorates, where our DFT code's match a calculation with all the electrons."}, "notes": ["A Bader charge is not an oxidation state: in a salt it's usually smaller, and in an alloy it also counts how the atoms share the space.", "Our own script averages the atoms' charges, and gives any maximum of the density on a bond between two like atoms of a non-metal or metalloid to those atoms.", "Electrons between the atoms, as in an electride, count as an atom's unless the density has a maximum there.", "The values leave out spin–orbit coupling.", "The remaining notes are on the crystal's structure and ground state.", "r²SCAN puts Cu's and Ag's filled d levels too high, so such a compound's gap is typically 0.6 to 1.1 eV too narrow, and can close."], "caution": "The crystal's structure or ground state is in some doubt; see the notes after the results.", "values": {"mean_charges_e": {"Ag": 0.4, "Sb": 0.96, "Se": -0.68}, "mean_basin_volumes_Å3": {"Ag": 20.0, "Sb": 22.2, "Se": 26.4}}, "structure": {"origin_choice": 2, "cell": {"a": 5.702, "c": 11.688}, "sites": [["Ag", "4a", 0, 0.75, 0.125], ["Sb", "4b", 0, 0.25, 0.375], ["Se", "8e", 0, 0.25, 0.1291]], "relaxed_in": "r²SCAN", "starting_structure": "a calculated one from the Materials Project"}, "ground_state": {"method": "r²SCAN", "program": "our DFT code", "energy_above_hull_meV_per_atom": 47, "magnetic_order": "none"}, "notes_on_the_results": {"notes": ["The remaining notes are on the crystal's structure and ground state.", "The crystal lies 47 meV per atom above another structure of this formula, one built by analogy in space group C2/c."]}, "run_times": {"this_property": ["Our DFT code, r²SCAN single point with Bader charges (8 atoms, 200 k-points): 11 s on 4 vCPUs (AMD EPYC)."]}}